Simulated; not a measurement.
{"formula": "YPSe3S", "space_group": "P-1", "property": "electric field gradients and quadrupole couplings", "method": {"name": "r²SCAN+rVV10", "program": "dft", "known_error": "In our tests on 74 crystals, 83 quadrupole couplings of various elements lay typically 10% from the measured ones, and within 25% four times in five, though small ones can be far off."}, "notes": ["The gradients are for atoms at rest. Vzz is the tensor's principal value of largest size. A coupling is the size of eQVzz/h, for the isotope's tabulated quadrupole moment Q (Stone, IAEA, INDC(NDS)-0833, 2021). A site's number counts its element's sites in the structure's order.", "The remaining notes are on the crystal's structure and ground state.", "The gap in r²SCAN+rVV10 is typically 20 to 30% too narrow, by our tests."], "caution": "Some of these results are doubtful; see the notes after them.", "values": {"sites": {"Y": {"Vzz_1e21_V_per_m2": -2.48, "asymmetry": 0.99}, "P": {"Vzz_1e21_V_per_m2": -1.66, "asymmetry": 0.44}, "Se1": {"Vzz_1e21_V_per_m2": 42.2, "asymmetry": 0.1}, "Se2": {"Vzz_1e21_V_per_m2": 43.3, "asymmetry": 0.04}, "Se3": {"Vzz_1e21_V_per_m2": 45.7, "asymmetry": 0.07}, "S": {"Vzz_1e21_V_per_m2": 17.5, "asymmetry": 0.08, "Vzz_axis": "towards a neighbouring P", "isotope": "33S", "quadrupole_coupling_size_MHz": 29.4, "highest_NQR_line_MHz": 14.7}}}, "structure": {"cell": {"a": 6.664, "b": 6.819, "c": 7.162, "alpha": 84.92, "beta": 88.39, "gamma": 80.21}, "sites": [["Y", "2i", 0.2122, 0.1963, 0.0662], ["P", "2i", 0.3076, 0.7704, 0.7986], ["Se", "2i", 0.0753, 0.0421, 0.7341], ["Se", "2i", 0.1225, 0.533, 0.7679], ["Se", "2i", 0.4276, 0.2614, 0.3846], ["S", "2i", 0.3949, 0.7772, 0.0727]], "relaxed_in": "r²SCAN+rVV10", "starting_structure": "a calculated one from the Open Quantum Materials Database"}, "ground_state": {"method": "r²SCAN+rVV10", "program": "dft", "energy_above_hull_meV_per_atom": 15, "magnetic_order": "none"}, "notes_on_the_results": {"notes": ["By Löwdin's projections, S's p orbital along the axis of Vzz holds 1.19 electrons, and the two across it 1.69 each on average. These counts move charge from anions to cations, so they compare only between sites with like neighbours, and to about 0.03 electron. In our tests such counts followed large changes of a gradient, but not always those of about 10%.", "Where the asymmetry is near 1, Vzz's sign and axis say little.", "The remaining notes are on the crystal's structure and ground state.", "Another structure of this formula, one from OQMD in space group P-1 too but with its atoms arranged differently, lies 13 meV per atom below the crystal."]}, "run_times": {"this_property": ["r²SCAN+rVV10 single point with electric field gradients (12 atoms, 140 k-points): 15 s on 16 vCPUs (AMD EPYC).", "r²SCAN+rVV10 single point (12 atoms, 140 k-points): 20 s on 16 vCPUs (Intel Xeon).", "Together these used 9.3 vCPU-minutes."]}}